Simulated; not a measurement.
{"subject": "InP with Ge on 1.56% of the In sites (3.1×10²⁰ cm⁻³)", "series": ["Dopants on 1.56% of the In sites of InP (3.1×10²⁰ cm⁻³)", "Ge on In in InP"], "host": {"name": "InP", "space_group": "F-43m", "conventional_vectors_ang": {"a": [5.886, 0.0, 0.0], "b": [0.0, 5.886, 0.0], "c": [0.0, 0.0, 5.886]}, "about": "Its lattice was relaxed beforehand in our DFT code, with r²SCAN+rVV10.", "conduction_edge_at": "Γ", "valence_edge_at": "Γ"}, "cell": {"about": "One neutral dopant in a periodic cell with the undoped lattice, so the dopants form an ordered array, all of them substitutional, with no pairs, clusters or compensating defects. It doesn't show whether so much can be dissolved, or how much of it would be active in a real sample. In particular, one neutral dopant can't form a negative DX centre by taking another's electron.", "formula": "In63P64Ge", "nearest_dopants_apart_ang": 16.6, "vectors_ang": [[0.0, 11.771, 11.771], [11.771, 0.0, 11.771], [11.771, 11.771, 0.0]]}, "structure": {"method": "r²SCAN in VASP 6.6.1 (our patched build), on a k-mesh of 3×3×3, through Γ, with our own optimiser. PBEsol first relaxed 6 starts with no symmetry in a cell of 64 atoms: the dopant on its site, with its neighbours moved out or in, with a bond broken in either of two ways, and shaken. r²SCAN then relaxed the lowest few there, each with the symmetry that it nearly had, and the best once more with no symmetry and a bond stretched. The lowest, and up to three others that might be lower at this concentration, were then relaxed in this cell. A form with less symmetry is taken only if it's lower by about 0.03 eV. In r²SCAN, a dopant whose valence differs from the replaced atom's began with a moment, and unless one is given lost it, or was lower without it. A hybrid's own relaxation, which wasn't run, might trap a carrier that this leaves free.", "site": "In site, beside 4 P", "point_group": "-43m", "keeps_the_site's_symmetry": true, "dopant's_move_ang": 0.0, "bonds_ang": ["P 2.430", "P 2.430", "P 2.430", "P 2.430"], "the_replaced_atom's_bonds_ang": ["P 2.549", "P 2.549", "P 2.549", "P 2.549"], "atoms_near_the_dopant_ang": ["Ge 0.000 0.000 0.000", "P 1.403 -1.403 -1.403", "P -1.403 1.403 -1.403", "P -1.403 -1.403 1.403", "P 1.403 1.403 1.403", "In 2.928 2.928 -0.007", "In -2.928 -2.928 -0.007", "In 2.928 -0.007 2.928", "In 0.007 -2.928 2.928", "In -2.928 -0.007 -2.928", "In 0.007 2.928 -2.928", "In -0.007 2.928 2.928", "In -2.928 0.007 2.928", "In -2.928 2.928 0.007", "In -0.007 -2.928 -2.928", "In 2.928 0.007 -2.928", "In 2.928 -2.928 0.007"]}, "lattice_strain": {"method": "r²SCAN in VASP 6.6.1 (our patched build): the doped cell's stress, less the undoped cell's and corrected for the plane waves' cutoff and the forces left on its atoms, over the host's stiffness. This is the strain that would free the cell, to first order, averaged over the dopant's orientations. It includes the free carriers' own effect. The bands below are at the undoped lattice, and the gap's further change is the undoped host's under this strain, in r²SCAN.", "known_error": "Against measured lattices, for 17 dopants in Si, Ge, diamond, GaAs, GaSb and two oxides, the median error in the strain over the dopants' density was 0.25 Å³, or 9%, with every sign right, which passed our check. In those oxides, Nb's in SrTiO₃ was 1% too large, and Sn's in In₂O₃ 37% too small. It has no layered host.", "mean_linear_strain_percent": -0.029, "linear_strain_over_the_dopants'_density_ang3": -0.96, "gap's_further_change_eV": 0.005}, "bands": {"method": "Each method is a self-consistent run in VASP 6.6.1 (our patched build) on the structure above, with a Gaussian smearing of 0.08 eV and no spin–orbit coupling. Our own script unfolds its orbitals by projecting them on the host's Bloch states. A doped cell's band edge is where most of the weight of the host's edge state has gone, so the dopant's own states may lie in the gap beyond it. Where the dopant splits degenerate states, an edge or valley is the mean of those that fold onto one k-point of the cell. Changes are from the same cell with no dopant, and an edge's own shift is against the mean potential at the cores of the host's atoms beyond the dopant's neighbours. A share on an atom is that of the weight within all the atoms' spheres. Carriers count as free where over half of their orbital (or 35%, if that gives a whole number of them) lies on the host's few states nearest the edge, or nearly all on its nearest dozen, and the edge itself holds some. Two filled orbitals that share one such state evenly count as one. The plane waves reach 430 eV, with the PAW files Ge_d_GW, In_d_GW and P_GW.", "known_error": "Which of a dopant's carriers are bound, and its own levels, weren't checked against measurements, and one dopant in a cell can't be a mixture of charge states. Mo on 6.25% of In₂O₃'s In sites has no free electrons here in HSE06, though measured Mo-doped films have 2 to 5×10²⁰ cm⁻³. In our tests on F in ZnO and Al in Si, a cutoff of 620 eV with finer grids moved the meta-GGAs' change of gap, Fermi level and mass by at most 1%. For Al in 54 atoms of Si, a finer k-mesh moved HSE06's by 3%, 1% and under 1%. The array's shape matters. For 147 dopants in two shapes of cell, scaled to one concentration, r²SCAN's change of gap differed by a median of 0.012 eV (28% of it), and for one in ten by over 0.04 eV, or more than its own size. ", "r²SCAN, a meta-GGA": {"k_mesh": "3×3×3, through Γ", "spin": "It was started with a moment, and lost it.", "outcome": "The dopant mixes so strongly with the host's conduction band that its electrons are neither clearly free nor clearly bound, so they are given no number, Fermi level or mass.", "conduction_edge": {"note": "It isn't well defined, since the dopant spreads its weight over levels that lie well apart.", "split_between": [{"shift_eV": -0.143, "weight_percent": 77}, {"shift_eV": 0.323, "weight_percent": 22}]}, "valence_edge": {"shift_eV": -0.017, "weight_kept_percent": 99, "on_the_dopant_percent": 0.1}, "conduction_band_at_the_level_that_one_electron_for_each_dopant_would_reach": {"slope_over_the_undoped_band's": 0.95, "at_each_pair_of_k_points": [0.93, 0.92, 0.98, 0.94], "with_only_the_seven_nearest_put_down_to_the_array": 0.94, "with_the_array's_own_slowing": 0.88, "weight_kept_percent": 77, "on_the_dopant_percent": 1.9, "mostly_in_its_shell": "s", "on_the_replaced_atom_when_undoped_percent": 0.9}, "notes": ["It may also have a state with a moment, as another method does. Their energies weren't compared."]}, "TASK, a meta-GGA made for band gaps": {"k_mesh": "3×3×3, through Γ", "spin": "It was started with a moment, and the array's moments are all parallel. An edge's level is the two spins' mean.", "outcome": "The dopant mixes so strongly with the host's conduction band that its electrons are neither clearly free nor clearly bound, so they are given no number, Fermi level or mass.", "moment_bohr_magnetons": {"cell": 0.69, "in_the_dopant's_sphere": 0.14, "in_its_neighbours'": 0.2}, "conduction_edge": {"note": "It isn't well defined, since the dopant spreads its weight over levels that lie well apart.", "split_in_the_majority_spin_between": [{"shift_eV": -0.352, "weight_percent": 37}, {"shift_eV": 0.135, "weight_percent": 61}]}, "valence_edge": {"shift_eV": -0.015, "weight_kept_percent": 99, "on_the_dopant_percent": 0.1, "minority_spin_over_majority_eV": 0.006}}, "LAK, a meta-GGA made for gaps and bonding": {"k_mesh": "3×3×3, through Γ", "spin": "It was started with a moment, and the array's moments are all parallel. An edge's level is the two spins' mean.", "outcome": "The dopant mixes so strongly with the host's conduction band that its electrons are neither clearly free nor clearly bound, so they are given no number, Fermi level or mass.", "moment_bohr_magnetons": {"in_the_dopant's_sphere": 0.08, "in_its_neighbours'": 0.12}, "conduction_edge": {"note": "It isn't well defined, since the dopant spreads its weight over levels that lie well apart.", "split_in_the_majority_spin_between": [{"shift_eV": -0.235, "weight_percent": 55}, {"shift_eV": 0.197, "weight_percent": 44}]}, "valence_edge": {"shift_eV": -0.015, "weight_kept_percent": 99, "on_the_dopant_percent": 0.1, "minority_spin_over_majority_eV": 0.003}}, "no_result": {"HSE06": "It wasn't run in this cell."}}, "run_times": ["PBEsol relaxation of a doped cell in VASP, 6 runs (64 atoms): 117 to 239 s each on 16 vCPUs (AMD EPYC, Intel Xeon).", "r²SCAN relaxation of a doped cell in VASP, 5 runs (64 to 128 atoms): 1,149 to 8,175 s each on 32 vCPUs (AMD EPYC, Intel Xeon).", "r²SCAN bands of the doped cell in VASP, 2 runs (128 atoms): 4,687 to 9,832 s each on 32 vCPUs (AMD EPYC, Intel Xeon).", "r²SCAN bands of the undoped cell in VASP (128 atoms): 2,684 s on 32 vCPUs (Intel Xeon).", "r²SCAN bands of the undoped cell with carriers in a uniform background in VASP (128 atoms): 4,514 s on 32 vCPUs (Intel Xeon).", "TASK bands of the doped cell in VASP (128 atoms): 8,466 s on 32 vCPUs (AMD EPYC).", "TASK bands of the undoped cell in VASP (128 atoms): 3,937 s on 32 vCPUs (AMD EPYC).", "LAK bands of the doped cell in VASP (128 atoms): 11,358 s on 32 vCPUs (AMD EPYC).", "LAK bands of the undoped cell in VASP (128 atoms): 4,644 s on 32 vCPUs (AMD EPYC).", "r²SCAN stress of the doped cell in VASP (128 atoms): 15,444 s on 32 vCPUs (AMD EPYC).", "r²SCAN stress of the undoped cell in VASP (128 atoms): 6,086 s on 32 vCPUs (AMD EPYC)."]}